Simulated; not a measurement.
{"material": "amorphous Er₀.₈Ti₀.₂O₀.₉₇N₀.₄₂ on Ge", "family": "amorphous insulators on silicon, germanium and other cubic channels", "design": {"channel": "Ge", "host": "Er", "guest": "Ti", "share": 0.2, "nitrogen": 0.3}, "what": "one cell of amorphous Er₀.₈Ti₀.₂O₀.₉₇N₀.₄₂", "formula": "Er34Ti9N18O42", "method": "Quenched from the melt with the learned potential PET-MAD, which also gave the vibrations, and relaxed with its cell in r²SCAN (our DFT code). The gap with vibrations is from one snapshot, so its difference from the gap at rest is noisy. A gap is at Γ. It passes over one filled level for every 20 anions, and up to as many empty ones that are spread over fewer than ten atoms. The optical permittivity is from r²SCAN in VASP.", "check_against_measurements": {"summary": "This method failed its check, against internal photoemission from one group on 12 channels and photoemission from seven groups on silicon. Between channels, a change in the insulator's conduction edge over the channel's valence edge was 0.68 eV off (root mean square), where 0.5 was allowed and predicting no change gives 0.70. A change of insulator was 0.69 eV off for electrons, against 0.64, and 0.87 for holes, against 0.92. Without silica, both were about twice as far off as predicting no change. Against internal photoemission, the conduction edges of insulators other than silica lay 0.5 eV too low on silicon, on average, and 0.5 eV too high on germanium. Barriers for holes were 0.7 eV too high on average, and Al₂O₃'s and HfO₂'s on silicon 0.9 to 2.3 eV too high. Nine of the alloy channels weren't compared, SiGe among them. The channel's gap, which the barrier for electrons subtracts, is unchecked, as are the density, the permittivity and the bonds.", "properties": {}}, "known_limit": "Where our DFT code holds a lanthanide's 4f shell in the core, it uses pslibrary's PAW files with an added f projector. That projector was set by agreement with VASP, so a repeat in VASP isn't wholly independent.", "caveats": ["The learned potential treated Er as Y. DFT has Er with its 4f shell in the core, so the edges leave out any 4f levels.", "By our own rule, a cell is partly crystallised if its cations' strongest Bragg peak is over half a perfect crystal's. Glassy ones have 0.15 to 0.4 of it, and some lie between.", "The hybrid's gaps of these glasses can miss those of real films by about 2 eV either way. Silica's is 9.9 eV against a measured 8.9 (Afanas'ev and Stesmans, 2000)."], "quench_ps": 13.8, "partly_crystallised": false, "density_g_cm3": 7.912, "optical_permittivity_zz": 4.698, "gap_ev": {"r2scan": 3.121, "hse06": 3.903, "dielectric_dependent_pbe0": 4.35, "dielectric_dependent_pbe0_with_vibrations": 4.324}, "cations": {"Er": {"anions_around": 6.235, "median_bond_angstrom": 2.299}, "Ti": {"anions_around": 4.444, "median_bond_angstrom": 1.885}}, "largest_force_left_ev_angstrom": 0.031, "structure_from_learned_potential": {"lattice_angstrom": [[11.563, 0.0, 0.0], [0.0, 11.563, 0.0], [0.0, 0.0, 11.563]], "sites_fractional": [["O", 0.7035, 0.4042, 0.2647], ["O", 0.3386, 0.0161, 0.7579], ["Ti", 0.4447, 0.2982, 0.662], ["O", 0.6611, 0.6335, 0.7137], ["Er", 0.8784, 0.4361, 0.9388], ["Er", 0.8544, 0.3979, 0.4061], ["N", 0.6699, 0.0696, 0.3914], ["Er", 0.1239, 0.4137, 0.1236], ["O", 0.1197, 0.5508, 0.2783], ["N", 0.8086, 0.036, 0.146], ["Er", 0.3039, 0.7627, 0.036], ["O", 0.2281, 0.5663, 0.0368], ["Er", 0.6205, 0.5222, 0.1213], ["Ti", 0.7959, 0.658, 0.4663], ["N", 0.2138, 0.955, 0.033], ["Er", 0.1395, 0.6006, 0.8617], ["Er", 0.5339, 0.0223, 0.6868], ["Er", 0.5697, 0.4232, 0.3973], ["N", 0.7201, 0.8144, 0.9084], ["Er", 0.8749, 0.1365, 0.7256], ["O", 0.47, 0.9245, 0.5215], ["Er", 0.4134, 0.2507, 0.1622], ["Ti", 0.1224, 0.2254, 0.9247], ["Er", 0.6227, 0.2249, 0.9346], ["O", 0.1266, 0.7775, 0.4858], ["O", 0.7033, 0.1101, 0.6452], ["O", 0.1756, 0.1642, 0.4664], ["O", 0.7097, 0.3101, 0.5155], ["N", 0.0346, 0.1306, 0.0273], ["N", 0.693, 0.7332, 0.161], ["Ti", 0.9825, 0.6126, 0.2336], ["N", 0.0247, 0.3923, 0.5051], ["N", 0.8942, 0.9233, 0.7385], ["Er", 0.9851, 0.9434, 0.1247], ["N", 0.797, 0.1022, 0.8999], ["O", 0.9476, 0.5249, 0.1033], ["O", 0.0806, 0.1822, 0.7639], ["O", 0.2822, 0.3223, 0.6748], ["O", 0.1417, 0.9547, 0.6575], ["N", 0.903, 0.5894, 0.3725], ["Er", 0.56, 0.7151, 0.8745], ["Er", 0.7694, 0.9224, 0.3182], ["Er", 0.6808, 0.43, 0.6753], ["Er", 0.3803, 0.0309, 0.9362], ["N", 0.9488, 0.8611, 0.9606], ["O", 0.5009, 0.8303, 0.733], ["O", 0.7301, 0.5532, 0.9702], ["Er", 0.6178, 0.9374, 0.0701], ["O", 0.7175, 0.5253, 0.5034], ["Er", 0.0122, 0.1312, 0.3701], ["Er", 0.9864, 0.8985, 0.5645], ["O", 0.2847, 0.7553, 0.227], ["O", 0.5157, 0.2517, 0.3216], ["O", 0.5517, 0.0632, 0.8734], ["O", 0.9393, 0.6091, 0.8627], ["O", 0.2994, 0.3976, 0.2163], ["N", 0.6868, 0.7678, 0.4187], ["O", 0.5525, 0.9015, 0.252], ["Er", 0.0488, 0.3729, 0.6927], ["Er", 0.0986, 0.9289, 0.8566], ["O", 0.7852, 0.2873, 0.0501], ["O", 0.1268, 0.5457, 0.6761], ["O", 0.563, 0.1268, 0.0997], ["Er", 0.5446, 0.7503, 0.5679], ["N", 0.5489, 0.3199, 0.7783], ["O", 0.3323, 0.5501, 0.8126], ["Ti", 0.5913, 0.7395, 0.2802], ["O", 0.9479, 0.9367, 0.3786], ["Er", 0.2975, 0.8336, 0.6799], ["Er", 0.1405, 0.8376, 0.3126], ["O", 0.4726, 0.6118, 0.0163], ["Ti", 0.8275, 0.9339, 0.8841], ["O", 0.5245, 0.3651, 0.0488], ["O", 0.9117, 0.1004, 0.5419], ["O", 0.4352, 0.1587, 0.5871], ["Ti", 0.2039, 0.0836, 0.1242], ["Er", 0.6923, 0.2106, 0.2328], ["O", 0.4612, 0.8612, 0.9909], ["N", 0.9925, 0.7642, 0.1956], ["Er", 0.1848, 0.3414, 0.3973], ["N", 0.5178, 0.5894, 0.2948], ["Er", 0.0727, 0.5901, 0.4942], ["O", 0.3364, 0.0883, 0.2229], ["O", 0.8445, 0.2175, 0.3525], ["O", 0.902, 0.7126, 0.5782], ["O", 0.8543, 0.3566, 0.7527], ["O", 0.257, 0.5125, 0.4503], ["Er", 0.8433, 0.705, 0.0332], ["Er", 0.3771, 0.4619, 0.9618], ["Er", 0.4787, 0.0414, 0.3714], ["Er", 0.3206, 0.5242, 0.6304], ["O", 0.113, 0.0192, 0.2481], ["Er", 0.2305, 0.127, 0.6387], ["Ti", 0.7539, 0.1526, 0.4958], ["O", 0.4899, 0.4285, 0.5768], ["N", 0.2684, 0.2083, 0.0084], ["O", 0.3743, 0.6917, 0.5784], ["Ti", 0.866, 0.1477, 0.0353], ["Er", 0.8315, 0.7157, 0.7546], ["O", 0.0756, 0.2859, 0.2576], ["Er", 0.3212, 0.5792, 0.2807], ["N", 0.0764, 0.3797, 0.9228], ["N", 0.2117, 0.7774, 0.846]]}, "structure_after_r2scan": {"lattice_angstrom": [[11.382, 0.308, 0.199], [0.308, 11.093, -0.009], [0.199, -0.009, 11.717]], "sites_fractional": [["O", 0.6966, 0.3971, 0.2744], ["O", 0.3193, 0.0142, 0.781], ["Ti", 0.4335, 0.3349, 0.7102], ["O", 0.6764, 0.6398, 0.7136], ["Er", 0.8776, 0.4333, 0.9343], ["Er", 0.8446, 0.3912, 0.4048], ["N", 0.6779, 0.0582, 0.3871], ["Er", 0.1382, 0.3984, 0.1123], ["O", 0.1132, 0.5966, 0.2848], ["N", 0.8151, 0.0355, 0.1429], ["Er", 0.3083, 0.7549, 0.0238], ["O", 0.2295, 0.5514, 0.0202], ["Er", 0.6268, 0.5144, 0.1278], ["Ti", 0.7895, 0.6585, 0.4726], ["N", 0.1968, 0.9755, 0.0219], ["Er", 0.1329, 0.5829, 0.8578], ["Er", 0.5382, 0.0322, 0.7027], ["Er", 0.5607, 0.4229, 0.4083], ["N", 0.7245, 0.8251, 0.9144], ["Er", 0.8742, 0.1449, 0.7217], ["O", 0.4652, 0.9404, 0.5397], ["Er", 0.4151, 0.2547, 0.1721], ["Ti", 0.1231, 0.2273, 0.9182], ["Er", 0.6233, 0.2295, 0.9461], ["O", 0.1289, 0.7654, 0.476], ["O", 0.7049, 0.1038, 0.6431], ["O", 0.1954, 0.1338, 0.4596], ["O", 0.7093, 0.305, 0.5153], ["N", 0.0254, 0.1651, 0.0356], ["N", 0.6923, 0.7389, 0.1637], ["Ti", 0.9689, 0.6159, 0.2276], ["N", 0.022, 0.3818, 0.4859], ["N", 0.8974, 0.923, 0.735], ["Er", 0.005, 0.9489, 0.1011], ["N", 0.8018, 0.1176, 0.898], ["O", 0.9545, 0.5146, 0.1021], ["O", 0.083, 0.176, 0.7611], ["O", 0.2352, 0.3259, 0.6085], ["O", 0.1529, 0.9441, 0.652], ["N", 0.8893, 0.587, 0.3663], ["Er", 0.5758, 0.718, 0.8792], ["Er", 0.7998, 0.9, 0.3005], ["Er", 0.6804, 0.4341, 0.6753], ["Er", 0.3706, 0.0402, 0.9479], ["N", 0.9612, 0.8597, 0.9496], ["O", 0.5111, 0.8352, 0.7407], ["O", 0.7278, 0.5621, 0.9742], ["Er", 0.6105, 0.9316, 0.0811], ["O", 0.7011, 0.5282, 0.5044], ["Er", 0.0259, 0.1223, 0.3744], ["Er", 0.9987, 0.8953, 0.5657], ["O", 0.2746, 0.7548, 0.2049], ["O", 0.5033, 0.2477, 0.3352], ["O", 0.5415, 0.0805, 0.8793], ["O", 0.9386, 0.6095, 0.8679], ["O", 0.2936, 0.405, 0.2222], ["N", 0.6849, 0.7754, 0.4175], ["O", 0.527, 0.8997, 0.2545], ["Er", 0.0551, 0.3684, 0.6734], ["Er", 0.113, 0.9249, 0.8437], ["O", 0.7724, 0.3038, 0.0574], ["O", 0.1119, 0.5519, 0.6679], ["O", 0.5696, 0.1289, 0.1104], ["Er", 0.5549, 0.7563, 0.5774], ["N", 0.5527, 0.3538, 0.807], ["O", 0.3216, 0.4511, 0.7857], ["Ti", 0.588, 0.7415, 0.285], ["O", 0.9551, 0.9306, 0.388], ["Er", 0.3154, 0.8374, 0.6885], ["Er", 0.1215, 0.8184, 0.3049], ["O", 0.4666, 0.6161, 0.9979], ["Ti", 0.8342, 0.9423, 0.8835], ["O", 0.5226, 0.3695, 0.0633], ["O", 0.9228, 0.0988, 0.5447], ["O", 0.4254, 0.1812, 0.6528], ["Ti", 0.1974, 0.1058, 0.1422], ["Er", 0.6941, 0.1997, 0.2421], ["O", 0.4622, 0.8656, 0.9939], ["N", 0.9571, 0.777, 0.1922], ["Er", 0.1997, 0.3247, 0.4105], ["N", 0.515, 0.5879, 0.2923], ["Er", 0.0596, 0.5879, 0.4804], ["O", 0.337, 0.0879, 0.2134], ["O", 0.8528, 0.2079, 0.349], ["O", 0.9044, 0.7082, 0.5746], ["O", 0.8502, 0.3581, 0.7483], ["O", 0.2566, 0.5103, 0.4417], ["Er", 0.8443, 0.7109, 0.0279], ["Er", 0.3916, 0.4537, 0.9541], ["Er", 0.4819, 0.0384, 0.3778], ["Er", 0.3, 0.5312, 0.6126], ["O", 0.1117, 0.0049, 0.2433], ["Er", 0.2391, 0.1258, 0.6358], ["Ti", 0.7593, 0.1388, 0.4931], ["O", 0.4862, 0.4313, 0.5922], ["N", 0.2664, 0.2362, 0.0181], ["O", 0.3909, 0.6892, 0.5852], ["Ti", 0.8612, 0.1588, 0.0386], ["Er", 0.8433, 0.7208, 0.7518], ["O", 0.119, 0.25, 0.2465], ["Er", 0.3179, 0.5831, 0.2803], ["N", 0.075, 0.3845, 0.9042], ["N", 0.2262, 0.7565, 0.8394]]}, "run_times": ["r²SCAN and HSE06 on the channel's crystal in our DFT code (8 atoms): 44 s on 16 vCPUs (Intel Xeon).", "melt, quench and vibrations of the glass with PET-MAD, 6 runs (103 atoms): 1,986 to 2,089 s each on 4 vCPUs (AMD EPYC).", "r²SCAN relaxation of the glass in our DFT code, 6 runs (103 atoms): 227 to 1,022 s each on 16 vCPUs (AMD EPYC, Intel Xeon).", "levels of the glass in our DFT code, once with HSE06 and twice with dielectric-dependent PBE0, 6 runs (103 atoms): 323 to 1,323 s each on 16 vCPUs (AMD EPYC, Intel Xeon).", "melt and quench of the insulator on the channel with PET-MAD, 10 runs (231 atoms): 591 to 1,296 s each on 16 vCPUs (AMD EPYC, Intel Xeon).", "r²SCAN relaxation of the stack in our DFT code, 10 runs (231 atoms): 467 to 836 s each on 16 vCPUs (AMD EPYC, Intel Xeon)."]}